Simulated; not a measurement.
{"formula": "Y4Rh2Pd", "space_group": "I-42d", "property": "plasma frequency and Fermi velocity", "method": {"name": "r²SCAN", "program": "The DFT code and BoltzTraP2 26.3.1", "known_error": "In our tests on 28 metals, its plasma frequencies missed the measured ones by 13% in the median and were mostly too high, most of all in the magnets Fe and FeSn, at 1.7 and 2.6 times the measured."}, "notes": ["BoltzTraP2 interpolated the bands from 3078 irreducible k-points. The sums over the Fermi surface are at 300 K, without spin–orbit coupling. The plasma frequency is Drude's, unscreened. All electrons are taken to have one mean free path λ, which isn't calculated. Correlations that make electrons heavier are left out."], "structure": {"cell": {"a": 8.662, "c": 8.593}, "sites": [["Y", "16e", 0.0603, 0.188, 0.3205], ["Rh", "8d", 0.3697, 0.25, 0.125], ["Pd", "4a", 0, 0, 0]], "relaxed_in": "r²SCAN", "starting_structure": "a calculated one from the Alexandria database"}, "values": {"plasma_frequency_eV": 2.25, "rms_fermi_velocity_1e5_m_per_s": 3.76, "resistivity_times_mean_free_path_1e-16_ohm_m2": 39.0, "lowest_plasma_frequency_eV": 2.16, "highest_plasma_frequency_eV": 2.29, "resistivity_times_mean_free_path_along_best_axis_1e-16_ohm_m2": 37.6, "resistivity_times_mean_free_path_along_worst_axis_1e-16_ohm_m2": 41.9}, "ground_state": {"method": "r²SCAN", "program": "dft", "energy_above_hull_meV_per_atom": 44, "magnetic_order": "none"}, "notes_on_the_results": {"notes": ["The plasma frequency is 2.29 eV in the ab plane and 2.16 along c, with a root mean square of 2.25. On their own k-mesh, these sums have 0.32 states per eV and atom at the Fermi level.", "The resistivity times λ is 37.6 × 10⁻¹⁶ Ω m² in the ab plane and 41.9 along c, with a harmonic mean of 39.0."]}, "run_times": {"this_property": ["r²SCAN single point with band energies, 15 runs (14 atoms, 192 k-points): from 19 s (bands at 75 k-points) to 2.8 min (bands at 320 k-points) on 16 vCPUs, summing to 21 min.", "BoltzTraP2, band interpolation and Boltzmann transport, 6 runs (14 atoms): from 3 s (8 bands, 36 irreducible k-points) to 66 s (7 bands, 3,078 irreducible k-points) on 4 vCPUs (Intel Xeon), summing to 97 s.", "Together these used 5.7 vCPU-hours."]}}